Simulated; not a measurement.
{"formula": "Na2HgF4", "space_group": "I4_1/amd", "property": "effective masses", "method": {"name": "r²SCAN without spin–orbit coupling or phonons, as the bare bands' conductivity masses, averaged over each edge's carriers at 300 K", "program": "The DFT code and BoltzTraP2 26.3.1", "known_error": "In our tests against HSE06 with spin–orbit coupling, r²SCAN's mean masses were 8% off for the electrons of 12 semiconductors and 13% off for the holes of nine, which were mostly too light."}, "notes": ["A carrier's mass is the harmonic mean over directions.", "The distance to the next band is the least at one k-point, among the states within 0.1 eV of the edge.", "Spin–orbit coupling on its heavy atoms can change the masses markedly.", "Values are capped at 50 mₑ. A heavier mass is only rough, and the interpolation's noise can make it far too light.", "Coordinates of k are in the reciprocal axes of the conventional cell.", "The remaining notes are on the crystal's structure and ground state.", "The gap of a halide in r²SCAN is typically 25 to 35% too narrow, by our tests."], "structure": {"origin_choice": 2, "cell": {"a": 7.134, "c": 7.378}, "sites": [["Na", "8c", 0, 0, 0], ["Hg", "4b", 0, 0.25, 0.375], ["F", "16h", 0, 0.0562, 0.6988]], "relaxed_in": "r²SCAN", "starting_structure": "a calculated one from the Alexandria database"}, "values": {"electron_mass_mₑ": 0.58, "electron_masses_by_direction_mₑ": {"in the ab plane": 0.53, "along c": 0.7}, "electron_density_of_states_mass_mₑ": 0.57, "effective_density_of_conduction_states_at_300_K_per_cm3": 1.1e+19, "conduction_bottom_at": "Γ", "distance_to_the_next_conduction_band_eV": 2.19, "hole_mass_mₑ": 2.3, "hole_masses_by_direction_mₑ": {"in the ab plane": 1.6, "along c": "over 50"}, "hole_density_of_states_mass_mₑ": 10, "effective_density_of_valence_states_at_300_K_per_cm3": 8.3e+20, "valence_top_at": "zone-boundary point k = (0.5, 0.5, 0)", "distance_to_the_next_valence_band_eV": 0.0}, "ground_state": {"method": "r²SCAN", "program": "dft", "energy_above_hull_meV_per_atom": 7, "magnetic_order": "none"}, "notes_on_the_results": {"notes": ["Holes, whose edge lies at the zone-boundary point k = (0.5, 0.5, 0): 1.57 mₑ in the ab plane and 220 along c, with a harmonic mean of 2.35. Their density-of-states mass, with all bands and valleys, is 10.3 mₑ. Two bands meet at the edge, to within 5 meV."]}, "run_times": {"this_property": ["r²SCAN single point with band energies, 2 runs (14 atoms, 75 k-points): 6 s (bands at 36 k-points) and 6 s (bands at 1 k-point) on 4 vCPUs.", "r²SCAN single point with band energies, 4 runs (14 atoms, 75 k-points): from 9 s (bands at 177 k-points) to 33 s (bands at 320 k-points) on 16 vCPUs (Intel Xeon), summing to 72 s.", "BoltzTraP2, band interpolation and Boltzmann transport (14 atoms, 3 bands, 381 irreducible k-points): 3 s on 4 vCPUs (AMD EPYC).", "Together these used 20 vCPU-minutes."]}}